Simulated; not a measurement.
{"formula": "MgCu2P4", "space_group": "Fddd", "property": "spin–orbit splittings at the band edges", "method": {"name": "r²SCAN with spin–orbit coupling", "program": "dft", "known_error": "In our tests on 11 semiconductors with no atom heavier than tellurium, r²SCAN's split-off energies were typically 5% under the measured ones (in Carrier and Wei, arXiv:cond-mat/0403409), while its gaps are usually too narrow, and its spin splittings have had only one test against measurement (Sakano et al., arXiv:1205.3005)."}, "notes": ["The bands, and so the gap, were made self-consistent with spin–orbit coupling, with no atom moved.", "The crystal has an inversion, which with time reversal keeps every level twofold, so no band's spins are split.", "Coordinates of k are in the reciprocal axes of the conventional cell."], "caution": "The crystal's structure or ground state is in some doubt; see the notes after the results.", "values": {"r²SCAN_gap_without_the_coupling_eV": 0.24, "r²SCAN_gap_with_the_coupling_eV": 0.24, "valence_top_at": "near k = (0.47, 0, 0)", "conduction_bottom_at": "near k = (0, 0.85, 0)", "valence_spin_splitting_meV": 0, "valence_spin_splitting_coefficient_α_eV_Å": 0, "conduction_spin_splitting_meV": 0, "conduction_spin_splitting_coefficient_α_eV_Å": 0}, "structure": {"origin_choice": 2, "cell": {"a": 4.511, "b": 10.222, "c": 20.12}, "sites": [["Mg", "8a", 0.125, 0.125, 0.125], ["Cu", "16g", 0.125, 0.125, 0.4972], ["P", "32h", 0.0159, 0.2876, 0.5761]], "relaxed_in": "r²SCAN", "starting_structure": "a guess, made by putting other elements into another crystal's structure, and relaxing or resizing it with learned potentials"}, "ground_state": {"method": "r²SCAN", "program": "dft", "energy_above_hull_meV_per_atom": 70, "magnetic_order": "none"}, "notes_on_the_results": {"notes": ["Without the coupling, neither edge is a threefold level that lies clear of the other bands, so no split-off energy is given.", "The remaining notes are on the crystal's structure and ground state.", "In r²SCAN, a gap as narrow as this crystal's is often half the real one, or less."]}, "run_times": {"this_property": ["r²SCAN+SOC single point with band energies (14 atoms, 80 k-points, with a search for the band edges over many further k-points): 18 s on 16 vCPUs (Intel Xeon)."]}}